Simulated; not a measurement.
{"formula": "Rb2Mn3O4", "space_group": "C2/c", "property": "band gap", "method": {"name": "HSE06, without phonons or spin–orbit coupling", "program": "dft", "known_error": "In our tests on eight chalcogenides of divalent manganese, HSE06 missed the measured gap by 0.3 eV on average, and was about 1 eV too narrow in the one oxide."}, "notes": ["HSE06's band edges were sought on its k-mesh, at points where the ground state's bands lie at or near their edges, and where its own levels pointed to a narrower gap. So a place that symmetry doesn't fix is usually taken from those bands, and is only rough.", "Coordinates of k are in the reciprocal axes of the conventional cell.", "The remaining notes are on the crystal's structure and ground state.", "r²SCAN+U can choose the wrong magnetic order, or give one to a crystal that really has none."], "caution": "The crystal's structure or ground state is in some doubt; see the notes after the results.", "structure": {"cell": {"a": 15.507, "b": 6.693, "c": 5.851, "beta": 101.83}, "sites": [["Rb", "8f", 0.1156, 0.1251, 0.4953], ["Mn", "4e", 0, 0.5195, 0.25], ["Mn", "8f", 0.1936, 0.3856, 0.0825], ["O", "8f", 0.0614, 0.3297, 0.0419], ["O", "8f", 0.2412, 0.3746, 0.7815]], "relaxed_in": "r²SCAN+U (U = 1.7 eV on Mn)", "starting_structure": "a calculated one from the Materials Project"}, "values": {"band_gap_eV": 2.24, "gap_type": "indirect", "valence_top_at": "near k = (0.33, 0, −0.49)", "conduction_bottom_at": "Γ", "least_direct_gap_eV": 2.29, "least_direct_gap_at": "Γ", "sizes_of_the_largest_moments_within_atomic_spheres_μB": {"Mn": 3.99}}, "ground_state": {"method": "r²SCAN+U", "program": "dft", "energy_above_hull_meV_per_atom": 0, "band_gap_eV": 1.46, "magnetic_order": "antiferromagnetic"}, "notes_on_the_results": {"notes": ["The remaining notes are on the crystal's structure and ground state.", "A non-collinear magnetic order, of which none was calculated, is likely to be lower."]}, "run_times": {"this_property": ["HSE06 single point with band energies (18 atoms, 30 k-points, bands at 5 k-points, spin-polarised): 2.3 min on 16 vCPUs (AMD EPYC)."]}}